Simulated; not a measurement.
{"formula": "KNaUBr6", "space_group": "P-31c", "property": "electric field gradients and quadrupole couplings", "method": {"name": "r²SCAN+U (U = 1 eV on uranium)", "program": "dft", "known_error": "In our tests on 74 crystals, none a known magnet or with a U, 83 quadrupole couplings lay typically 10% from the measured ones, but small ones can be far off, and in four salts with nearly degenerate d orbitals Fe's Mössbauer splittings were mostly 1.6 to 3 times too large."}, "notes": ["The gradients are for atoms at rest. Vzz is the tensor's principal value of largest size. A coupling is the size of eQVzz/h, for the isotope's tabulated quadrupole moment Q (Stone, IAEA, INDC(NDS)-0833, 2021).", "Spin–orbit coupling is left out, which can move the gradients at and beside U. In our tests it moved some heavy elements' by next to nothing, and Bi's in Bi₂Se₃ by over half.", "The gradients are those of the magnetic state, whose order, uneven filling of the orbitals or slight distortion can give a site a gradient or an asymmetry that the structure's symmetry forbids. Where it makes a site's atoms differ, the largest is given. An NQR line leaves out the hyperfine field of that order, which would split it.", "The remaining notes are on the crystal's structure and ground state.", "The ground state's moments on uranium are the spins alone, without the orbital moments that spin–orbit coupling brings. The real moments on uranium, and their order, may be quite different, or they may vanish.", "In our tests on UO₂, CeO₂ and CeF₃, the gap in r²SCAN+U was about 1 to 3 eV too narrow (against the measured gaps in Chen and Kaltsoyannis, J. Phys. Chem. C 126, 11426, 2022; Lukens et al., Chemical Science, 2023; and Itoh et al., Journal of Luminescence, 2009).", "With spin–orbit coupling a gap in r²SCAN+U is usually too narrow, so it needn't be nearer the real one than the gap without.", "r²SCAN+U can choose the wrong magnetic order, or give one to a crystal that really has none."], "caution": "The crystal's structure or ground state is in some doubt; see the notes after the results.", "values": {"sites": {"K": {"Vzz_1e21_V_per_m2": -0.078, "asymmetry": 0.0, "isotope": "39K", "quadrupole_coupling_size_MHz": 0.113, "highest_NQR_line_MHz": 0.057}, "Na": {"Vzz_1e21_V_per_m2": 0.073, "asymmetry": 0.0, "isotope": "23Na", "quadrupole_coupling_size_MHz": 0.183, "highest_NQR_line_MHz": 0.092}, "U": {"Vzz_1e21_V_per_m2": null}, "Br": {"Vzz_1e21_V_per_m2": 9.43, "asymmetry": 0.51, "Vzz_axis": "towards a neighbouring U", "isotope": "79Br", "quadrupole_coupling_size_MHz": 70.4, "highest_NQR_line_MHz": 36.7}}}, "structure": {"cell": {"a": 7.438, "c": 14.072}, "sites": [["K", "2b", 0, 0, 0], ["Na", "2c", "1/3", "2/3", 0.25], ["U", "2d", "2/3", "1/3", 0.25], ["Br", "12i", 0.0176, 0.3726, 0.6341]], "relaxed_in": "r²SCAN+U (U = 1 eV on uranium)", "starting_structure": "a calculated one from the Alexandria database"}, "ground_state": {"method": "r²SCAN+U", "program": "dft", "energy_above_hull_meV_per_atom": 7, "magnetic_order": "ferromagnetic", "kind_of_order_is_decided_in_this_method": false}, "notes_on_the_results": {"notes": ["In 10²¹ V/m², Vzz comes out as +5.79 (asymmetry 0.00) at U. That isn't given as a value, since the f shell may be partly filled, and this calculation can't be relied on for which of its orbitals are filled.", "By Löwdin's projections, Br's p orbital along the axis of Vzz holds 1.73 electrons, and the two across it 1.86 each on average. These counts move charge from anions to cations, so they compare only between sites with like neighbours, and to about 0.03 electron. In our tests an imbalance of under 0.2 electron followed the gradient poorly.", "The remaining notes are on the crystal's structure and ground state.", "The magnetic order is undecided, since the lowest states are too close to rank with confidence. The spins lie 7.4 Å or more apart and hardly couple, so they would be paramagnetic at all but the lowest temperatures.", "The electrons with a U may settle in several states, and this is the lowest that a search found in this cell."]}, "run_times": {"this_property": ["r²SCAN+U single point with electric field gradients (18 atoms, 75 k-points, spin-polarised): 33 s on 16 vCPUs (Intel Xeon).", "r²SCAN+U single point (18 atoms, 75 k-points, spin-polarised): 34 s on 16 vCPUs (Intel Xeon).", "Together these used 18 vCPU-minutes."]}}